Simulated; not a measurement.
{"formula": "Na3Li(SO4)2·6H2O", "space_group": "R3c", "property": "the elastic constants, and the bulk, shear and Young's moduli", "method": {"name": "small strains, starting from the crystal as relaxed in vdW-DF2", "program": "VASP 6.6.1", "run_in": "vdW-DF2", "as_run": ["VASP strained the relaxed crystal, in vdW-DF2."], "in_general": "The cell is strained slightly along each independent direction, its atoms are relaxed, and the elastic constants are read from the stresses, in the ground state's own method and magnetic order. The moduli are Hill's means for a dense polycrystal at 0 K. They say how a perfect crystal gives at first, and nothing of when it yields or breaks. Our DFT code, VASP or ABINIT gives the forces and stresses, and our own scripts fit the constants to them. Outside our DFT code they also relax the atoms, and they correct VASP's stress for its cutoff."}, "notes": ["VASP strained the relaxed crystal, in vdW-DF2."], "structure": {"cell": {"a": 8.525, "c": 30.515}, "sites": [["Na", "18b", 0.0304, 0.2645, 0], ["Li", "6a", 0, 0, 0.2606], ["H", "18b", 0.0015, 0.3314, 0.8742], ["H", "18b", 0.0411, 0.4398, 0.4596], ["H", "18b", 0.101, 0.3428, 0.4254], ["H", "18b", 0.1505, 0.459, 0.239], ["S", "6a", 0, 0, 0.1497], ["S", "6a", 0, 0, 0.3984], ["O", "6a", 0, 0, 0.1982], ["O", "6a", 0, 0, 0.4479], ["O", "18b", 0.0613, 0.1895, 0.3815], ["O", "18b", 0.1238, 0.4291, 0.2077], ["O", "18b", 0.1462, 0.4306, 0.4499], ["O", "18b", 0.183, 0.4871, 0.2989]], "relaxed_in": "vdW-DF2", "starting_structure": "a calculated one from the Open Quantum Materials Database"}, "values": {"bulk_modulus_in_GPa": 33, "shear_modulus_in_GPa": 16, "Young's_modulus_in_GPa": 41}, "notes_on_the_results": {"notes": ["Elastic constants in GPa (atoms relaxed under strains of about 1%, x along a and y in the plane of a and b): C₁₁ = 55.5, C₁₂ = 22.3, C₁₃ = 20.2, C₃₃ = 57.4, C₄₄ = 14.1, C₁₄ = −2.0.", "A polycrystal, by Hill's mean: bulk modulus 32.6 GPa, shear modulus 15.8 GPa, Young's modulus 40.8 GPa, Poisson's ratio 0.29."]}, "run_times": {"this_calculation": ["The learned potential PET-OMat, finite-difference Hessian to precondition DFT's relaxation, 5 runs (64 atoms): 19 to 34 s each on 4 vCPUs, summing to 2.5 min.", "VASP, vdW-DF2 relaxation in a fixed cell for the elastic constants, 5 runs (64 atoms, 36 k-points): from 6.2 min (2 steps) to 23 min (5 steps) on 32 vCPUs (Intel Xeon), summing to 92 min.", "Together these used 49 vCPU-hours."]}}